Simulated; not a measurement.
{"formula": "NaV3(PO4)3", "space_group": "Ima2", "property": "effective masses", "method": {"name": "r²SCAN+U without spin–orbit coupling or phonons, as the bare bands' conductivity masses, averaged over each edge's carriers at 300 K", "program": "The DFT code and BoltzTraP2 26.3.1", "known_error": "Our tests don't cover masses that fail their checks, or that are from a gap under 0.1 eV."}, "notes": ["Carrier masses, by BoltzTraP2 on the DFT code's bands in r²SCAN+U without spin–orbit coupling, whose gap is 0.08 eV. They are averaged over the carriers in all of a band edge's valleys at 300 K, with one relaxation time. Below, k is in the reciprocal axes of the conventional cell. The figures in these notes are only a guide, and aren't given as values.", "Values are capped at 50 mₑ. A heavier mass is only rough, and the interpolation's noise can make it far too light.", "These masses can depend strongly on the U, and with the same U two codes differed by a quarter in one of our tests. Real carriers in such a crystal may hop as small polarons, which are left out.", "The remaining notes are on the crystal's structure and ground state.", "In our tests on oxides, the gap in r²SCAN with a U missed measured ones by 0.5 eV on average, and was about as often too wide as too narrow.", "r²SCAN+U can choose the wrong magnetic order, or give one to a crystal that really has none.", "With a U, an order of the d orbitals can distort a crystal far more than it really does."], "caution": "Some of these results are doubtful; see the notes after them.", "structure": {"cell": {"a": 13.248, "b": 6.438, "c": 10.543}, "sites": [["Na", "4b", 0.25, 0.1025, 0], ["V", "4a", 0, 0, 0.4838], ["V", "8c", 0.1336, 0.7455, 0.7314], ["P", "4b", 0.25, 0.5814, 0.9818], ["P", "8c", 0.0726, 0.2473, 0.7342], ["O", "4b", 0.25, 0.7227, 0.8604], ["O", "4b", 0.25, 0.736, 0.0957], ["O", "8c", 0.0048, 0.7097, 0.8443], ["O", "8c", 0.0081, 0.707, 0.1251], ["O", "8c", 0.1353, 0.0586, 0.7644], ["O", "8c", 0.135, 0.0649, 0.1973], ["O", "8c", 0.1553, 0.0512, 0.4834]], "relaxed_in": "r²SCAN+U (U = 1 eV on V)", "starting_structure": "a measured one from the Crystallography Open Database"}, "values": {"electron_mass_mₑ": null, "hole_mass_mₑ": null}, "ground_state": {"method": "r²SCAN+U", "program": "dft", "energy_above_hull_meV_per_atom": 0, "magnetic_order": "antiferromagnetic"}, "notes_on_the_results": {"notes": ["Electrons, whose edge lies at the zone-boundary point k = (0.5, 0.5, 0): 2.39 mₑ along b, 130 along a and 200 along c, with a harmonic mean of 6.94. Their density-of-states mass, with all bands and valleys, is 8.50 mₑ. At the edge's own wavevector, the next band of its spin lies 0.41 eV higher. Among the states within 0.1 eV of the edge, that vertical distance falls to about 0.25 eV.", "Holes, whose edge lies at the zone-boundary point k = (0.5, 0, 0.5): 29.0 mₑ along b, 610 along a and 680 along c, with a harmonic mean of 80. Their density-of-states mass, with all bands and valleys, is 20.1 mₑ. At the edge's own wavevector, the next band of its spin lies 0.72 eV lower. Among the states within 0.1 eV of the edge, that vertical distance falls to about 0.70 eV.", "With a gap under 0.1 eV the masses are unsure, since a slight error in the levels could close it, or change a light mass greatly.", "The remaining notes are on the crystal's structure and ground state.", "The crystal's relaxation began in space group Imma with 38 atoms in the primitive cell, and didn't keep that symmetry.", "Against the structure on which the magnetic orders were first compared, the lowest one's relaxation shifts atoms by up to 0.18 Å."]}, "run_times": {"this_property": ["r²SCAN+U single point with band energies, 5 runs (38 atoms, 256 k-points, spin-polarised): from 2.5 min (bands at 1 k-point) to 6.4 min (bands at 320 k-points) on 16 vCPUs (AMD EPYC), summing to 23 min.", "BoltzTraP2, band interpolation and Boltzmann transport (38 atoms, 6 bands, 251 irreducible k-points): 3 s on 4 vCPUs (AMD EPYC).", "Together these used 6.2 vCPU-hours."]}}